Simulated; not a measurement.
{"formula": "Mg6Pt5Cu", "space_group": "P2/m", "property": "Bader charges", "method": {"name": "r²SCAN, with Bader's analysis of the density", "program": "our DFT code", "known_error": "In our tests on over 100 crystals, our DFT code's and VASP's mean charges of an element differed by 0.01 e in the median, and by about 0.3 e at most, in perchlorates, where our DFT code's match a calculation with all the electrons."}, "notes": ["Sites are numbered by element in the order of the structure's list, and are given only where an element's atoms differ by 0.05 e or more.", "A Bader charge is not an oxidation state: in a salt it's usually smaller, and in an alloy it also counts how the atoms share the space.", "Our own script averages the atoms' charges, and gives any maximum of the density on a bond between two like atoms of a non-metal or metalloid to those atoms.", "Electrons between the atoms, as in an electride, count as an atom's unless the density has a maximum there.", "The values leave out spin–orbit coupling."], "structure": {"cell": {"a": 4.598, "b": 5.917, "c": 6.888, "beta": 99.05}, "sites": [["Mg", "2i", 0, 0.2478, 0], ["Mg", "4o", 0.3203, 0.2492, 0.6612], ["Pt", "1d", 0.5, 0, 0], ["Pt", "2m", 0.1757, 0, 0.3291], ["Pt", "2n", 0.178, 0.5, 0.3227], ["Cu", "1e", 0.5, 0.5, 0]], "relaxed_in": "r²SCAN", "starting_structure": "a calculated one from the Alexandria database"}, "values": {"mean_charges_e": {"Mg": 1.61, "Pt": -1.81, "Cu": -0.61}, "charges_of_unlike_sites_e": {"Pt1": -1.83, "Pt2": -1.68, "Pt3": -1.94}, "mean_basin_volumes_Å3": {"Mg": 5.2, "Pt": 27.1, "Cu": 18.3}}, "ground_state": {"method": "r²SCAN", "program": "our DFT code", "energy_above_hull_meV_per_atom": 16, "magnetic_order": "none"}, "run_times": {"this_property": ["Our DFT code, r²SCAN single point with Bader charges (12 atoms, 490 k-points): 21 s on 16 vCPUs (AMD EPYC)."]}}